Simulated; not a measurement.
{"material": "amorphous Ga₀.₆Ge₀.₄O₁.₇ on GaN", "family": "amorphous insulators on GaN and silicon carbide", "design": {"channel": "GaN", "host": "Ga", "guest": "Ge", "share": 0.4, "nitrogen": 0}, "what": "one periodic stack of amorphous Ga₀.₆Ge₀.₄O₁.₇ and GaN(0001), with two interfaces", "formula": "Ga148Ge19H18N120O89", "method": "Quenched from the melt with the learned potential PET-MAD, and partly relaxed in r²SCAN with the channel's inner planes held. The barriers use this stack's line-up, HSE06 edges for the channel, and dielectric-dependent PBE0 edges for the vibrating glass. The channel is two mirrored halves, whose backs are capped with hydrogen and face each other across a gap.", "check_against_measurements": {"summary": "Barriers for holes were compared with 18 photoemission values from three groups, mostly of simple oxides on GaN. A change of insulator within one group's values was 0.63 eV off, against 1.03 eV for predicting no change, but among the metal oxides alone it was hardly better than predicting no change. Barriers for electrons failed the same check (1.6 eV off, no better than no change), and oxynitrides, the interface's own dipole and the other properties are unchecked.", "properties": {"barrier for holes": {"bar": "missed, with an error in a change of 0.63 eV, where 0.5 was allowed and predicting no change gives 1.03", "least_change_taken_as_resolved": "0.65 eV"}}, "failed": {"barrier for electrons": "an error in a change of 1.63 eV, against a bar of 0.50 and 1.60 for predicting no change"}}, "known_limit": "Against 12 measured cases on GaN and SiC, ten of this method's conduction edges were within about 0.8 eV, as often high as low. MgO's was about 3 eV too low, and that of an oxide of Al and Ti 1.5 eV too high. So a change in the barrier for electrons between insulators was no better than predicting none.", "caveats": ["By our own rule, a cell is partly crystallised if its cations' strongest Bragg peak is over half a perfect crystal's. Glassy ones have 0.15 to 0.4 of it, and some lie between.", "The hybrid's gaps of these glasses can miss those of real films by about 2 eV either way. Silica's is 9.9 eV against a measured 8.9 (Afanas'ev and Stesmans, 2000), and MgO's barriers on GaN are 2.3 eV for holes and 0.1 for electrons, against a measured 1.2 and 2.8 (Supardan and colleagues, 2019)."], "against_photoemission": "This very pair wasn't compared. In the check's Ga₂O₃ on GaN, the insulator's conduction edge over the channel's valence edge is 0.38 eV below one group's measured value, and the barrier for holes is within 0.1 eV of one group's measured value. This design may miss by another amount.", "quench_ps": 13.8, "partly_crystallised": false, "strongest_bragg_peak_of_the_cations": 0.242, "barriers_ev": {"electrons": 0.429, "holes": 2.096}, "r2scan_gap_at_one_k_point_ev": 2.109, "largest_force_left_ev_angstrom": 0.087, "structure_from_learned_potential": {"lattice_angstrom": [[9.567, 5.524, 0.0], [-9.567, 5.524, 0.0], [0.0, 0.0, 48.107]], "sites_fractional": [["Ga", 0.0046, 0.5016, 0.5827], ["Ga", 0.1691, 0.8322, 0.5813], ["Ga", 0.0033, 0.0024, 0.5831], ["Ga", 0.1652, 0.3363, 0.5818], ["Ga", 0.3386, 0.6742, 0.5823], ["Ga", 0.3318, 0.1669, 0.581], ["Ga", 0.498, 0.5006, 0.5859], ["Ga", 0.6678, 0.8342, 0.5824], ["Ga", 0.5044, 0.0093, 0.5838], ["Ga", 0.6763, 0.338, 0.5834], ["Ga", 0.8364, 0.6668, 0.5847], ["Ga", 0.8341, 0.1653, 0.5823], ["N", 0.1701, 0.6663, 0.5687], ["N", 0.3356, 0.0023, 0.5689], ["N", 0.1666, 0.17, 0.569], ["N", 0.3365, 0.5039, 0.5703], ["N", 0.505, 0.8424, 0.5698], ["N", 0.5047, 0.3372, 0.5719], ["N", 0.6656, 0.6636, 0.5713], ["N", 0.8354, 0.9985, 0.5688], ["N", 0.6695, 0.1707, 0.5694], ["N", 0.838, 0.5031, 0.5695], ["N", 0.0014, 0.834, 0.5702], ["N", 0.9972, 0.3333, 0.569], ["Ga", 0.1669, 0.6661, 0.5288], ["Ga", 0.3341, 0.0001, 0.5289], ["Ga", 0.1658, 0.1667, 0.5289], ["Ga", 0.3343, 0.5007, 0.5295], ["Ga", 0.501, 0.8353, 0.5293], ["Ga", 0.5015, 0.3348, 0.53], ["Ga", 0.6665, 0.6657, 0.5301], ["Ga", 0.8337, 0.9998, 0.529], ["Ga", 0.6669, 0.167, 0.5293], ["Ga", 0.8341, 0.5005, 0.5294], ["Ga", 0.9996, 0.8332, 0.5296], ["Ga", 0.999, 0.3333, 0.5289], ["N", 0.0, 0.5, 0.5159], ["N", 0.1667, 0.8333, 0.5159], ["N", 0.0, 0.0, 0.5159], ["N", 0.1667, 0.3333, 0.5159], ["N", 0.3333, 0.6667, 0.5159], ["N", 0.3333, 0.1667, 0.5159], ["N", 0.5, 0.5, 0.5159], ["N", 0.6667, 0.8333, 0.5159], ["N", 0.5, 0.0, 0.5159], ["N", 0.6667, 0.3333, 0.5159], ["N", 0.8333, 0.6667, 0.5159], ["N", 0.8333, 0.1667, 0.5159], ["Ga", 0.0, 0.5, 0.4753], ["Ga", 0.1667, 0.8333, 0.4753], ["Ga", 0.0, 0.0, 0.4753], ["Ga", 0.1667, 0.3333, 0.4753], ["Ga", 0.3333, 0.6667, 0.4753], ["Ga", 0.3333, 0.1667, 0.4753], ["Ga", 0.5, 0.5, 0.4753], ["Ga", 0.6667, 0.8333, 0.4753], ["Ga", 0.5, 0.0, 0.4753], ["Ga", 0.6667, 0.3333, 0.4753], ["Ga", 0.8333, 0.6667, 0.4753], ["Ga", 0.8333, 0.1667, 0.4753], ["N", 0.1667, 0.6667, 0.4619], ["N", 0.3333, 1.0, 0.4619], ["N", 0.1667, 0.1667, 0.4619], ["N", 0.3333, 0.5, 0.4619], ["N", 0.5, 0.8333, 0.4619], ["N", 0.5, 0.3333, 0.4619], ["N", 0.6667, 0.6667, 0.4619], ["N", 0.8333, 1.0, 0.4619], ["N", 0.6667, 0.1667, 0.4619], ["N", 0.8333, 0.5, 0.4619], ["N", 0.0, 0.8333, 0.4619], ["N", 1.0, 0.3333, 0.4619], ["Ga", 0.1667, 0.6667, 0.4213], ["Ga", 0.3333, 1.0, 0.4213], ["Ga", 0.1667, 0.1667, 0.4213], ["Ga", 0.3333, 0.5, 0.4213], ["Ga", 0.5, 0.8333, 0.4213], ["Ga", 0.5, 0.3333, 0.4213], ["Ga", 0.6667, 0.6667, 0.4213], ["Ga", 0.8333, 1.0, 0.4213], ["Ga", 0.6667, 0.1667, 0.4213], ["Ga", 0.8333, 0.5, 0.4213], ["Ga", 0.0, 0.8333, 0.4213], ["Ga", 1.0, 0.3333, 0.4213], ["N", 0.0, 0.5, 0.408], ["N", 0.1667, 0.8333, 0.408], ["N", 0.0, 0.0, 0.408], ["N", 0.1667, 0.3333, 0.408], ["N", 0.3333, 0.6667, 0.408], ["N", 0.3333, 0.1667, 0.408], ["N", 0.5, 0.5, 0.408], ["N", 0.6667, 0.8333, 0.408], ["N", 0.5, 0.0, 0.408], ["N", 0.6667, 0.3333, 0.408], ["N", 0.8333, 0.6667, 0.408], ["N", 0.8333, 0.1667, 0.408], ["Ga", 0.0, 0.5, 0.3673], ["Ga", 0.1667, 0.8333, 0.3673], ["Ga", 0.0, 0.0, 0.3673], ["Ga", 0.1667, 0.3333, 0.3673], ["Ga", 0.3333, 0.6667, 0.3673], ["Ga", 0.3333, 0.1667, 0.3673], ["Ga", 0.5, 0.5, 0.3673], ["Ga", 0.6667, 0.8333, 0.3673], ["Ga", 0.5, 0.0, 0.3673], ["Ga", 0.6667, 0.3333, 0.3673], ["Ga", 0.8333, 0.6667, 0.3673], ["Ga", 0.8333, 0.1667, 0.3673], ["N", 0.1667, 0.6667, 0.354], ["N", 0.3333, 1.0, 0.354], ["N", 0.1667, 0.1667, 0.354], ["N", 0.3333, 0.5, 0.354], ["N", 0.5, 0.8333, 0.354], ["N", 0.5, 0.3333, 0.354], ["N", 0.6667, 0.6667, 0.354], ["N", 0.8333, 1.0, 0.354], ["N", 0.6667, 0.1667, 0.354], ["N", 0.8333, 0.5, 0.354], ["N", 0.0, 0.8333, 0.354], ["N", 1.0, 0.3333, 0.354], ["H", 0.3333, 1.0, 0.3328], ["H", 0.1667, 0.1667, 0.3328], ["H", 0.3333, 0.5, 0.3328], ["H", 0.5, 0.8333, 0.3328], ["H", 0.6667, 0.6667, 0.3328], ["H", 0.6667, 0.1667, 0.3328], ["H", 0.8333, 0.5, 0.3328], ["H", 0.0, 0.8333, 0.3328], ["H", 1.0, 0.3333, 0.3328], ["Ga", 0.9944, 0.4968, 0.002], ["Ga", 0.1687, 0.8426, 0.0005], ["Ga", 0.9942, 0.9973, 0.0016], ["Ga", 0.1611, 0.3308, 0.0011], ["Ga", 0.3322, 0.6657, 0.0025], ["Ga", 0.3323, 0.1645, 0.9969], ["Ga", 0.4992, 0.4957, 0.0002], ["Ga", 0.6647, 0.8304, 0.9989], ["Ga", 0.5012, 0.0005, 0.9975], ["Ga", 0.6634, 0.3327, 0.9992], ["Ga", 0.8402, 0.6662, 0.0001], ["Ga", 0.8314, 0.1646, 0.9983], ["N", 0.1651, 0.6697, 0.0129], ["N", 0.3401, 0.005, 0.0131], ["N", 0.1652, 0.1647, 0.0123], ["N", 0.3326, 0.4967, 0.0137], ["N", 0.4997, 0.8323, 0.0132], ["N", 0.4969, 0.3312, 0.0136], ["N", 0.6688, 0.6654, 0.0116], ["N", 0.8263, 0.9977, 0.0134], ["N", 0.6675, 0.1678, 0.0121], ["N", 0.8294, 0.4975, 0.0139], ["N", 0.9989, 0.8336, 0.0151], ["N", 0.9934, 0.3294, 0.0145], ["Ga", 0.1664, 0.6678, 0.0539], ["Ga", 0.3354, 0.0017, 0.0533], ["Ga", 0.1676, 0.1663, 0.0533], ["Ga", 0.3335, 0.499, 0.0542], ["Ga", 0.5008, 0.8345, 0.0536], ["Ga", 0.4994, 0.3324, 0.0536], ["Ga", 0.6674, 0.667, 0.0532], ["Ga", 0.8321, 0.0, 0.0538], ["Ga", 0.667, 0.1668, 0.0529], ["Ga", 0.8321, 0.4994, 0.0541], ["Ga", 1.0, 0.8333, 0.0546], ["Ga", 0.9983, 0.3319, 0.0543], ["N", 0.0, 0.5, 0.0673], ["N", 0.1667, 0.8333, 0.0673], ["N", 0.0, 0.0, 0.0673], ["N", 0.1667, 0.3333, 0.0673], ["N", 0.3333, 0.6667, 0.0673], ["N", 0.3333, 0.1667, 0.0673], ["N", 0.5, 0.5, 0.0673], ["N", 0.6667, 0.8333, 0.0673], ["N", 0.5, 0.0, 0.0673], ["N", 0.6667, 0.3333, 0.0673], ["N", 0.8333, 0.6667, 0.0673], ["N", 0.8333, 0.1667, 0.0673], ["Ga", 0.0, 0.5, 0.108], ["Ga", 0.1667, 0.8333, 0.108], ["Ga", 0.0, 0.0, 0.108], ["Ga", 0.1667, 0.3333, 0.108], ["Ga", 0.3333, 0.6667, 0.108], ["Ga", 0.3333, 0.1667, 0.108], ["Ga", 0.5, 0.5, 0.108], ["Ga", 0.6667, 0.8333, 0.108], ["Ga", 0.5, 0.0, 0.108], ["Ga", 0.6667, 0.3333, 0.108], ["Ga", 0.8333, 0.6667, 0.108], ["Ga", 0.8333, 0.1667, 0.108], ["N", 0.1667, 0.6667, 0.1213], ["N", 0.3333, 1.0, 0.1213], ["N", 0.1667, 0.1667, 0.1213], ["N", 0.3333, 0.5, 0.1213], ["N", 0.5, 0.8333, 0.1213], ["N", 0.5, 0.3333, 0.1213], ["N", 0.6667, 0.6667, 0.1213], ["N", 0.8333, 1.0, 0.1213], ["N", 0.6667, 0.1667, 0.1213], ["N", 0.8333, 0.5, 0.1213], ["N", 0.0, 0.8333, 0.1213], ["N", 1.0, 0.3333, 0.1213], ["Ga", 0.1667, 0.6667, 0.162], ["Ga", 0.3333, 1.0, 0.162], ["Ga", 0.1667, 0.1667, 0.162], ["Ga", 0.3333, 0.5, 0.162], ["Ga", 0.5, 0.8333, 0.162], ["Ga", 0.5, 0.3333, 0.162], ["Ga", 0.6667, 0.6667, 0.162], ["Ga", 0.8333, 1.0, 0.162], ["Ga", 0.6667, 0.1667, 0.162], ["Ga", 0.8333, 0.5, 0.162], ["Ga", 0.0, 0.8333, 0.162], ["Ga", 1.0, 0.3333, 0.162], ["N", 0.0, 0.5, 0.1753], ["N", 0.1667, 0.8333, 0.1753], ["N", 0.0, 0.0, 0.1753], ["N", 0.1667, 0.3333, 0.1753], ["N", 0.3333, 0.6667, 0.1753], ["N", 0.3333, 0.1667, 0.1753], ["N", 0.5, 0.5, 0.1753], ["N", 0.6667, 0.8333, 0.1753], ["N", 0.5, 0.0, 0.1753], ["N", 0.6667, 0.3333, 0.1753], ["N", 0.8333, 0.6667, 0.1753], ["N", 0.8333, 0.1667, 0.1753], ["Ga", 0.0, 0.5, 0.2159], ["Ga", 0.1667, 0.8333, 0.2159], ["Ga", 0.0, 0.0, 0.2159], ["Ga", 0.1667, 0.3333, 0.2159], ["Ga", 0.3333, 0.6667, 0.2159], ["Ga", 0.3333, 0.1667, 0.2159], ["Ga", 0.5, 0.5, 0.2159], ["Ga", 0.6667, 0.8333, 0.2159], ["Ga", 0.5, 0.0, 0.2159], ["Ga", 0.6667, 0.3333, 0.2159], ["Ga", 0.8333, 0.6667, 0.2159], ["Ga", 0.8333, 0.1667, 0.2159], ["N", 0.1667, 0.6667, 0.2293], ["N", 0.3333, 1.0, 0.2293], ["N", 0.1667, 0.1667, 0.2293], ["N", 0.3333, 0.5, 0.2293], ["N", 0.5, 0.8333, 0.2293], ["N", 0.5, 0.3333, 0.2293], ["N", 0.6667, 0.6667, 0.2293], ["N", 0.8333, 1.0, 0.2293], ["N", 0.6667, 0.1667, 0.2293], ["N", 0.8333, 0.5, 0.2293], ["N", 0.0, 0.8333, 0.2293], ["N", 1.0, 0.3333, 0.2293], ["H", 0.3333, 1.0, 0.2505], ["H", 0.1667, 0.1667, 0.2505], ["H", 0.3333, 0.5, 0.2505], ["H", 0.5, 0.8333, 0.2505], ["H", 0.6667, 0.6667, 0.2505], ["H", 0.6667, 0.1667, 0.2505], ["H", 0.8333, 0.5, 0.2505], ["H", 0.0, 0.8333, 0.2505], ["H", 1.0, 0.3333, 0.2505], ["O", 0.6256, 0.7529, 0.8619], ["O", 0.8276, 0.1349, 0.9588], ["O", 0.8843, 0.1784, 0.7168], ["Ge", 0.9759, 0.6321, 0.9338], ["O", 0.4903, 0.2416, 0.6596], ["O", 0.537, 0.195, 0.7526], ["O", 0.6151, 0.9523, 0.713], ["Ga", 0.3139, 0.0037, 0.637], ["O", 0.4213, 0.3346, 0.7228], ["Ge", 0.3059, 0.3384, 0.8438], ["O", 0.2536, 0.1719, 0.8634], ["Ge", 0.6196, 0.1532, 0.8341], ["Ga", 0.1605, 0.7028, 0.8572], ["O", 0.1234, 0.4618, 0.79], ["O", 0.0513, 0.672, 0.6639], ["O", 0.2651, 0.5606, 0.6608], ["Ga", 0.5756, 0.6216, 0.8358], ["O", 0.1793, 0.9172, 0.9658], ["O", 0.8587, 0.1704, 0.8104], ["Ge", 0.0239, 0.8802, 0.9494], ["O", 0.3324, 0.8814, 0.6652], ["Ga", 0.278, 0.7641, 0.7442], ["Ga", 0.515, 0.7508, 0.7094], ["O", 0.1303, 0.7113, 0.7677], ["O", 0.9992, 0.1329, 0.7676], ["O", 0.3633, 0.053, 0.7122], ["Ga", 0.6957, 0.3381, 0.7732], ["O", 0.9875, 0.4874, 0.7185], ["Ga", 0.5135, 0.7788, 0.8847], ["Ge", 0.3811, 0.1715, 0.7377], ["O", 0.7259, 0.3509, 0.6219], ["O", 0.1572, 0.7741, 0.7138], ["O", 0.758, 0.6373, 0.8228], ["O", 0.1233, 0.3498, 0.9647], ["O", 0.6747, 0.8295, 0.6211], ["O", 0.3251, 0.6322, 0.9639], ["Ga", 0.4582, 0.6494, 0.6446], ["Ge", 0.5112, 0.3432, 0.9457], ["Ga", 0.5711, 0.3431, 0.8747], ["Ge", 0.845, 0.1344, 0.7751], ["Ga", 0.1211, 0.1822, 0.8862], ["O", 0.4955, 0.4226, 0.8503], ["O", 0.1479, 0.4263, 0.9189], ["O", 0.1492, 0.6629, 0.9283], ["O", 0.2199, 0.2687, 0.6634], ["Ga", 0.7615, 0.0704, 0.6898], ["O", 0.0649, 0.5269, 0.874], ["Ga", 0.0728, 0.0755, 0.6727], ["Ga", 0.5954, 0.0484, 0.7441], ["O", 0.6584, 0.3585, 0.9617], ["Ga", 0.5329, 0.8723, 0.792], ["O", 0.1331, 0.3425, 0.6182], ["O", 0.8353, 0.6422, 0.6222], ["O", 0.0297, 0.6187, 0.8257], ["O", 0.1628, 0.2365, 0.8178], ["O", 0.3688, 0.4508, 0.7696], ["Ga", 0.2983, 0.042, 0.8465], ["Ge", 0.2384, 0.9154, 0.6916], ["Ga", 0.7944, 0.0956, 0.8842], ["O", 0.4928, 0.1617, 0.8567], ["O", 0.9087, 0.6923, 0.9633], ["O", 0.8717, 0.0183, 0.6676], ["O", 0.0557, 0.1261, 0.9197], ["Ge", 0.6185, 0.2096, 0.6449], ["O", 0.3034, 0.153, 0.6188], ["Ge", 0.4954, 0.4792, 0.7451], ["O", 0.5987, 0.6483, 0.7309], ["Ga", 0.4838, 0.6456, 0.9457], ["O", 0.4346, 0.9164, 0.7605], ["O", 0.6515, 0.4813, 0.7586], ["O", 0.5186, 0.0003, 0.96], ["Ge", 0.0139, 0.3502, 0.7086], ["O", 0.9475, 0.0959, 0.8661], ["Ga", 0.7778, 0.6619, 0.7417], ["O", 0.1759, 0.9866, 0.6652], ["O", 0.2285, 0.1358, 0.757], ["Ge", 0.811, 0.7941, 0.8015], ["Ge", 0.1557, 0.5256, 0.9482], ["Ga", 0.0976, 0.173, 0.7349], ["O", 0.0049, 0.3344, 0.6716], ["O", 0.3295, 0.7007, 0.868], ["O", 0.6922, 0.9717, 0.7683], ["O", 0.3506, 0.671, 0.7266], ["O", 0.7614, 0.4311, 0.8628], ["O", 0.3672, 0.7073, 0.7922], ["Ga", 0.995, 0.2329, 0.9368], ["Ge", 0.8894, 0.5406, 0.6399], ["O", 0.1945, 0.8746, 0.861], ["Ge", 0.959, 0.598, 0.6963], ["O", 0.2027, 0.8365, 0.6184], ["O", 0.9499, 0.9684, 0.9643], ["O", 0.9949, 0.4974, 0.9636], ["O", 0.289, 0.0681, 0.8097], ["Ga", 0.3844, 0.3062, 0.6432], ["O", 0.872, 0.675, 0.7111], ["O", 0.0048, 0.7977, 0.9176], ["O", 0.4282, 0.6353, 0.9101], ["O", 0.3553, 0.2148, 0.9599], ["O", 0.684, 0.1517, 0.67], ["O", 0.8821, 0.2529, 0.9062], ["O", 0.982, 0.001, 0.6212], ["O", 0.5605, 0.7321, 0.6744], ["O", 0.1576, 0.3531, 0.7236], ["O", 0.5368, 0.9893, 0.8195], ["Ga", 0.8882, 0.4112, 0.8888], ["O", 0.4576, 0.486, 0.6262], ["O", 0.6374, 0.7641, 0.8048], ["O", 0.5083, 0.5026, 0.9598], ["O", 0.072, 0.0469, 0.7091], ["O", 0.5008, 0.0681, 0.6211], ["O", 0.8017, 0.1233, 0.6193], ["O", 0.025, 0.532, 0.6209], ["O", 0.2152, 0.371, 0.8706], ["Ga", 0.2325, 0.5334, 0.8885], ["O", 0.6321, 0.8125, 0.9592], ["Ge", 0.1552, 0.3843, 0.6524], ["Ga", 0.1551, 0.089, 0.7938], ["Ga", 0.9697, 0.1223, 0.829], ["Ge", 0.8232, 0.9867, 0.6319], ["O", 0.7483, 0.1834, 0.858], ["O", 0.9604, 0.9595, 0.8122], ["Ga", 0.2165, 0.7039, 0.6433], ["Ge", 0.0548, 0.578, 0.7907], ["O", 0.366, 0.7103, 0.62], ["O", 0.8196, 0.4704, 0.6725], ["Ge", 0.3061, 0.532, 0.7921], ["O", 0.8687, 0.7867, 0.7687], ["O", 0.6478, 0.9512, 0.9043], ["O", 0.7673, 0.2246, 0.7587], ["O", 0.372, 0.506, 0.824], ["Ga", 0.8178, 0.5018, 0.8263], ["O", 0.5117, 0.3445, 0.9095], ["Ga", 0.6573, 0.9863, 0.9445], ["O", 0.8692, 0.4918, 0.7868], ["O", 0.8448, 0.4978, 0.9155], ["O", 0.6672, 0.3034, 0.8122]]}, "structure_after_r2scan": {"lattice_angstrom": [[9.567, 5.524, 0.0], [-9.567, 5.524, 0.0], [0.0, 0.0, 48.107]], "sites_fractional": [["Ga", 0.0052, 0.5012, 0.5827], ["Ga", 0.1691, 0.8312, 0.5814], ["Ga", 0.0043, 0.0023, 0.5837], ["Ga", 0.1653, 0.3359, 0.5819], ["Ga", 0.3389, 0.6734, 0.5823], ["Ga", 0.332, 0.1659, 0.5812], ["Ga", 0.4977, 0.4994, 0.5858], ["Ga", 0.6678, 0.833, 0.5825], ["Ga", 0.5047, 0.0088, 0.5838], ["Ga", 0.6769, 0.3375, 0.5834], ["Ga", 0.8362, 0.6659, 0.5849], ["Ga", 0.8342, 0.1647, 0.5826], ["N", 0.1705, 0.6658, 0.5688], ["N", 0.336, 0.0016, 0.5691], ["N", 0.1669, 0.1694, 0.5693], ["N", 0.3366, 0.5033, 0.5704], ["N", 0.5054, 0.8418, 0.57], ["N", 0.5049, 0.3364, 0.5721], ["N", 0.6658, 0.6628, 0.5715], ["N", 0.8361, 0.9981, 0.5692], ["N", 0.6699, 0.1701, 0.5696], ["N", 0.8387, 0.5029, 0.5696], ["N", 0.0015, 0.8338, 0.5706], ["N", 0.9974, 0.3328, 0.5692], ["Ga", 0.167, 0.6661, 0.5288], ["Ga", 0.3341, 1.0, 0.5289], ["Ga", 0.1658, 0.1666, 0.529], ["Ga", 0.3343, 0.5006, 0.5295], ["Ga", 0.501, 0.8353, 0.5293], ["Ga", 0.5014, 0.3347, 0.53], ["Ga", 0.6666, 0.6656, 0.5301], ["Ga", 0.8339, 0.9998, 0.5291], ["Ga", 0.667, 0.167, 0.5292], ["Ga", 0.8343, 0.5007, 0.5294], ["Ga", 0.9995, 0.8333, 0.5297], ["Ga", 0.999, 0.3332, 0.529], ["N", 0.0, 0.5, 0.5159], ["N", 0.1667, 0.8333, 0.5159], ["N", 0.0, 0.0, 0.5159], ["N", 0.1667, 0.3333, 0.5159], ["N", 0.3333, 0.6667, 0.5159], ["N", 0.3333, 0.1667, 0.5159], ["N", 0.5, 0.5, 0.5159], ["N", 0.6667, 0.8333, 0.5159], ["N", 0.5, 0.0, 0.5159], ["N", 0.6667, 0.3333, 0.5159], ["N", 0.8333, 0.6667, 0.5159], ["N", 0.8333, 0.1667, 0.5159], ["Ga", 0.0, 0.5, 0.4753], ["Ga", 0.1667, 0.8333, 0.4753], ["Ga", 0.0, 0.0, 0.4753], ["Ga", 0.1667, 0.3333, 0.4753], ["Ga", 0.3333, 0.6667, 0.4753], ["Ga", 0.3333, 0.1667, 0.4753], ["Ga", 0.5, 0.5, 0.4753], ["Ga", 0.6667, 0.8333, 0.4753], ["Ga", 0.5, 0.0, 0.4753], ["Ga", 0.6667, 0.3333, 0.4753], ["Ga", 0.8333, 0.6667, 0.4753], ["Ga", 0.8333, 0.1667, 0.4753], ["N", 0.1667, 0.6667, 0.4619], ["N", 0.3333, 1.0, 0.4619], ["N", 0.1667, 0.1667, 0.4619], ["N", 0.3333, 0.5, 0.4619], ["N", 0.5, 0.8333, 0.4619], ["N", 0.5, 0.3333, 0.4619], ["N", 0.6667, 0.6667, 0.4619], ["N", 0.8333, 1.0, 0.4619], ["N", 0.6667, 0.1667, 0.4619], ["N", 0.8333, 0.5, 0.4619], ["N", 0.0, 0.8333, 0.4619], ["N", 1.0, 0.3333, 0.4619], ["Ga", 0.1667, 0.6667, 0.4213], ["Ga", 0.3333, 1.0, 0.4213], ["Ga", 0.1667, 0.1667, 0.4213], ["Ga", 0.3333, 0.5, 0.4213], ["Ga", 0.5, 0.8333, 0.4213], ["Ga", 0.5, 0.3333, 0.4213], ["Ga", 0.6667, 0.6667, 0.4213], ["Ga", 0.8333, 1.0, 0.4213], ["Ga", 0.6667, 0.1667, 0.4213], ["Ga", 0.8333, 0.5, 0.4213], ["Ga", 0.0, 0.8333, 0.4213], ["Ga", 1.0, 0.3333, 0.4213], ["N", 0.0, 0.5, 0.408], ["N", 0.1667, 0.8333, 0.408], ["N", 0.0, 0.0, 0.408], ["N", 0.1667, 0.3333, 0.408], ["N", 0.3333, 0.6667, 0.408], ["N", 0.3333, 0.1667, 0.408], ["N", 0.5, 0.5, 0.408], ["N", 0.6667, 0.8333, 0.408], ["N", 0.5, 0.0, 0.408], ["N", 0.6667, 0.3333, 0.408], ["N", 0.8333, 0.6667, 0.408], ["N", 0.8333, 0.1667, 0.408], ["Ga", 0.0, 0.5, 0.3673], ["Ga", 0.1667, 0.8333, 0.3673], ["Ga", 0.0, 0.0, 0.3673], ["Ga", 0.1667, 0.3333, 0.3673], ["Ga", 0.3333, 0.6667, 0.3673], ["Ga", 0.3333, 0.1667, 0.3673], ["Ga", 0.5, 0.5, 0.3673], ["Ga", 0.6667, 0.8333, 0.3673], ["Ga", 0.5, 0.0, 0.3673], ["Ga", 0.6667, 0.3333, 0.3673], ["Ga", 0.8333, 0.6667, 0.3673], ["Ga", 0.8333, 0.1667, 0.3673], ["N", 0.1667, 0.6667, 0.354], ["N", 0.3333, 1.0, 0.354], ["N", 0.1667, 0.1667, 0.354], ["N", 0.3333, 0.5, 0.354], ["N", 0.5, 0.8333, 0.354], ["N", 0.5, 0.3333, 0.354], ["N", 0.6667, 0.6667, 0.354], ["N", 0.8333, 1.0, 0.354], ["N", 0.6667, 0.1667, 0.354], ["N", 0.8333, 0.5, 0.354], ["N", 0.0, 0.8333, 0.354], ["N", 1.0, 0.3333, 0.354], ["H", 0.3333, 1.0, 0.3328], ["H", 0.1667, 0.1667, 0.3328], ["H", 0.3333, 0.5, 0.3328], ["H", 0.5, 0.8333, 0.3328], ["H", 0.6667, 0.6667, 0.3328], ["H", 0.6667, 0.1667, 0.3328], ["H", 0.8333, 0.5, 0.3328], ["H", 0.0, 0.8333, 0.3328], ["H", 1.0, 0.3333, 0.3328], ["Ga", 0.9938, 0.4961, 0.0022], ["Ga", 0.1684, 0.842, 0.0007], ["Ga", 0.9934, 0.9961, 0.0016], ["Ga", 0.1604, 0.3301, 0.0011], ["Ga", 0.3312, 0.6647, 0.0026], ["Ga", 0.3318, 0.1647, 0.9973], ["Ga", 0.4986, 0.495, 0.0004], ["Ga", 0.6638, 0.8293, 0.9991], ["Ga", 0.5003, 0.9996, 0.9977], ["Ga", 0.6627, 0.332, 0.9995], ["Ga", 0.8396, 0.6653, 0.0004], ["Ga", 0.8306, 0.1639, 0.9984], ["N", 0.1646, 0.6689, 0.0129], ["N", 0.3392, 0.0046, 0.0131], ["N", 0.1644, 0.164, 0.0124], ["N", 0.332, 0.496, 0.0137], ["N", 0.4988, 0.8312, 0.0132], ["N", 0.4966, 0.331, 0.0137], ["N", 0.6683, 0.6646, 0.0117], ["N", 0.8259, 0.997, 0.0134], ["N", 0.667, 0.1671, 0.0122], ["N", 0.829, 0.4969, 0.014], ["N", 0.9985, 0.8328, 0.0151], ["N", 0.993, 0.3288, 0.0145], ["Ga", 0.1663, 0.6678, 0.054], ["Ga", 0.3353, 0.0017, 0.0534], ["Ga", 0.1674, 0.1663, 0.0534], ["Ga", 0.3334, 0.4989, 0.0542], ["Ga", 0.5006, 0.8344, 0.0537], ["Ga", 0.4994, 0.3325, 0.0537], ["Ga", 0.6673, 0.6669, 0.0534], ["Ga", 0.832, 1.0, 0.0538], ["Ga", 0.667, 0.1668, 0.053], ["Ga", 0.832, 0.4993, 0.0542], ["Ga", 0.9999, 0.8332, 0.0547], ["Ga", 0.9982, 0.3318, 0.0544], ["N", 0.0, 0.5, 0.0673], ["N", 0.1667, 0.8333, 0.0673], ["N", 0.0, 0.0, 0.0673], ["N", 0.1667, 0.3333, 0.0673], ["N", 0.3333, 0.6667, 0.0673], ["N", 0.3333, 0.1667, 0.0673], ["N", 0.5, 0.5, 0.0673], ["N", 0.6667, 0.8333, 0.0673], ["N", 0.5, 0.0, 0.0673], ["N", 0.6667, 0.3333, 0.0673], ["N", 0.8333, 0.6667, 0.0673], ["N", 0.8333, 0.1667, 0.0673], ["Ga", 0.0, 0.5, 0.108], ["Ga", 0.1667, 0.8333, 0.108], ["Ga", 0.0, 0.0, 0.108], ["Ga", 0.1667, 0.3333, 0.108], ["Ga", 0.3333, 0.6667, 0.108], ["Ga", 0.3333, 0.1667, 0.108], ["Ga", 0.5, 0.5, 0.108], ["Ga", 0.6667, 0.8333, 0.108], ["Ga", 0.5, 0.0, 0.108], ["Ga", 0.6667, 0.3333, 0.108], ["Ga", 0.8333, 0.6667, 0.108], ["Ga", 0.8333, 0.1667, 0.108], ["N", 0.1667, 0.6667, 0.1213], ["N", 0.3333, 1.0, 0.1213], ["N", 0.1667, 0.1667, 0.1213], ["N", 0.3333, 0.5, 0.1213], ["N", 0.5, 0.8333, 0.1213], ["N", 0.5, 0.3333, 0.1213], ["N", 0.6667, 0.6667, 0.1213], ["N", 0.8333, 1.0, 0.1213], ["N", 0.6667, 0.1667, 0.1213], ["N", 0.8333, 0.5, 0.1213], ["N", 0.0, 0.8333, 0.1213], ["N", 1.0, 0.3333, 0.1213], ["Ga", 0.1667, 0.6667, 0.162], ["Ga", 0.3333, 1.0, 0.162], ["Ga", 0.1667, 0.1667, 0.162], ["Ga", 0.3333, 0.5, 0.162], ["Ga", 0.5, 0.8333, 0.162], ["Ga", 0.5, 0.3333, 0.162], ["Ga", 0.6667, 0.6667, 0.162], ["Ga", 0.8333, 1.0, 0.162], ["Ga", 0.6667, 0.1667, 0.162], ["Ga", 0.8333, 0.5, 0.162], ["Ga", 0.0, 0.8333, 0.162], ["Ga", 1.0, 0.3333, 0.162], ["N", 0.0, 0.5, 0.1753], ["N", 0.1667, 0.8333, 0.1753], ["N", 0.0, 0.0, 0.1753], ["N", 0.1667, 0.3333, 0.1753], ["N", 0.3333, 0.6667, 0.1753], ["N", 0.3333, 0.1667, 0.1753], ["N", 0.5, 0.5, 0.1753], ["N", 0.6667, 0.8333, 0.1753], ["N", 0.5, 0.0, 0.1753], ["N", 0.6667, 0.3333, 0.1753], ["N", 0.8333, 0.6667, 0.1753], ["N", 0.8333, 0.1667, 0.1753], ["Ga", 0.0, 0.5, 0.2159], ["Ga", 0.1667, 0.8333, 0.2159], ["Ga", 0.0, 0.0, 0.2159], ["Ga", 0.1667, 0.3333, 0.2159], ["Ga", 0.3333, 0.6667, 0.2159], ["Ga", 0.3333, 0.1667, 0.2159], ["Ga", 0.5, 0.5, 0.2159], ["Ga", 0.6667, 0.8333, 0.2159], ["Ga", 0.5, 0.0, 0.2159], ["Ga", 0.6667, 0.3333, 0.2159], ["Ga", 0.8333, 0.6667, 0.2159], ["Ga", 0.8333, 0.1667, 0.2159], ["N", 0.1667, 0.6667, 0.2293], ["N", 0.3333, 1.0, 0.2293], ["N", 0.1667, 0.1667, 0.2293], ["N", 0.3333, 0.5, 0.2293], ["N", 0.5, 0.8333, 0.2293], ["N", 0.5, 0.3333, 0.2293], ["N", 0.6667, 0.6667, 0.2293], ["N", 0.8333, 1.0, 0.2293], ["N", 0.6667, 0.1667, 0.2293], ["N", 0.8333, 0.5, 0.2293], ["N", 0.0, 0.8333, 0.2293], ["N", 1.0, 0.3333, 0.2293], ["H", 0.3333, 1.0, 0.2505], ["H", 0.1667, 0.1667, 0.2505], ["H", 0.3333, 0.5, 0.2505], ["H", 0.5, 0.8333, 0.2505], ["H", 0.6667, 0.6667, 0.2505], ["H", 0.6667, 0.1667, 0.2505], ["H", 0.8333, 0.5, 0.2505], ["H", 0.0, 0.8333, 0.2505], ["H", 1.0, 0.3333, 0.2505], ["O", 0.6183, 0.7408, 0.8625], ["O", 0.8252, 0.1322, 0.9589], ["O", 0.8819, 0.1736, 0.7169], ["Ge", 0.9729, 0.6279, 0.9339], ["O", 0.4932, 0.2427, 0.6597], ["O", 0.5284, 0.1863, 0.7538], ["O", 0.6116, 0.9468, 0.7132], ["Ga", 0.3143, 0.9993, 0.6369], ["O", 0.4159, 0.3273, 0.7228], ["Ge", 0.2997, 0.3303, 0.8437], ["O", 0.248, 0.1645, 0.8635], ["Ge", 0.6127, 0.1447, 0.8338], ["Ga", 0.1562, 0.695, 0.857], ["O", 0.1178, 0.4535, 0.7907], ["O", 0.0504, 0.6681, 0.6643], ["O", 0.2649, 0.5572, 0.6613], ["Ga", 0.5685, 0.6121, 0.8359], ["O", 0.1767, 0.9117, 0.9657], ["O", 0.8535, 0.1637, 0.8101], ["Ge", 0.0216, 0.8756, 0.9494], ["O", 0.3324, 0.876, 0.6653], ["Ga", 0.2724, 0.7576, 0.7441], ["Ga", 0.5118, 0.7456, 0.7094], ["O", 0.1257, 0.703, 0.7678], ["O", 0.9932, 0.1235, 0.7674], ["O", 0.3623, 0.046, 0.7126], ["Ga", 0.6894, 0.3298, 0.7731], ["O", 0.987, 0.4831, 0.7186], ["Ga", 0.5081, 0.7716, 0.8847], ["Ge", 0.376, 0.1646, 0.7377], ["O", 0.7273, 0.3493, 0.622], ["O", 0.1552, 0.7704, 0.714], ["O", 0.751, 0.6285, 0.8229], ["O", 0.1197, 0.3464, 0.9648], ["O", 0.6736, 0.8281, 0.6214], ["O", 0.3222, 0.6279, 0.964], ["Ga", 0.4579, 0.6466, 0.6445], ["Ge", 0.5093, 0.3402, 0.9457], ["Ga", 0.5654, 0.3351, 0.8745], ["Ge", 0.8396, 0.1265, 0.7749], ["Ga", 0.1145, 0.1751, 0.886], ["O", 0.489, 0.4147, 0.8505], ["O", 0.141, 0.421, 0.9188], ["O", 0.1467, 0.6597, 0.9281], ["O", 0.2202, 0.2656, 0.6637], ["Ga", 0.7582, 0.0657, 0.69], ["O", 0.0599, 0.5202, 0.8739], ["Ga", 0.0716, 0.0707, 0.6718], ["Ga", 0.5893, 0.041, 0.7442], ["O", 0.6561, 0.3556, 0.9619], ["Ga", 0.527, 0.8635, 0.7919], ["O", 0.1331, 0.3385, 0.6184], ["O", 0.8363, 0.6414, 0.6226], ["O", 0.0239, 0.6113, 0.8257], ["O", 0.1567, 0.2276, 0.8177], ["O", 0.3665, 0.4427, 0.7703], ["Ga", 0.291, 0.0336, 0.8466], ["Ge", 0.2383, 0.91, 0.6914], ["Ga", 0.7887, 0.0887, 0.8841], ["O", 0.4861, 0.1538, 0.8565], ["O", 0.9041, 0.6884, 0.9632], ["O", 0.8673, 0.013, 0.668], ["O", 0.0521, 0.1218, 0.9197], ["Ge", 0.6192, 0.2077, 0.645], ["O", 0.3037, 0.1497, 0.6192], ["Ge", 0.4903, 0.4715, 0.7451], ["O", 0.5936, 0.6408, 0.731], ["Ga", 0.4813, 0.6422, 0.9456], ["O", 0.429, 0.9081, 0.7606], ["O", 0.6456, 0.4734, 0.759], ["O", 0.5167, 0.9976, 0.9603], ["Ge", 0.0121, 0.3454, 0.7086], ["O", 0.9414, 0.0885, 0.8659], ["Ga", 0.772, 0.6535, 0.7418], ["O", 0.1789, 0.985, 0.6654], ["O", 0.2231, 0.128, 0.7569], ["Ge", 0.8037, 0.7854, 0.8016], ["Ge", 0.1528, 0.5224, 0.9481], ["Ga", 0.0924, 0.1657, 0.7346], ["O", 0.0051, 0.3305, 0.6717], ["O", 0.3248, 0.6939, 0.8677], ["O", 0.6864, 0.9641, 0.7684], ["O", 0.3479, 0.6655, 0.7269], ["O", 0.7558, 0.4242, 0.8627], ["O", 0.3618, 0.6989, 0.7924], ["Ga", 0.9918, 0.2297, 0.9366], ["Ge", 0.8883, 0.5372, 0.6399], ["O", 0.1906, 0.8667, 0.8617], ["Ge", 0.9567, 0.5923, 0.6963], ["O", 0.2017, 0.8328, 0.6186], ["O", 0.9492, 0.9655, 0.9644], ["O", 0.9934, 0.4968, 0.9637], ["O", 0.2775, 0.0548, 0.8098], ["Ga", 0.3844, 0.3033, 0.6432], ["O", 0.8694, 0.6673, 0.7118], ["O", 0.001, 0.7934, 0.9177], ["O", 0.4215, 0.6293, 0.9103], ["O", 0.3541, 0.2119, 0.9602], ["O", 0.6811, 0.1495, 0.6708], ["O", 0.8757, 0.2462, 0.906], ["O", 0.9827, 0.0011, 0.6222], ["O", 0.5589, 0.7273, 0.6747], ["O", 0.1537, 0.3478, 0.7246], ["O", 0.5311, 0.9801, 0.8196], ["Ga", 0.8834, 0.405, 0.8886], ["O", 0.4576, 0.4838, 0.6264], ["O", 0.6308, 0.7566, 0.8052], ["O", 0.5061, 0.4996, 0.9599], ["O", 0.0692, 0.043, 0.7083], ["O", 0.5013, 0.0647, 0.6216], ["O", 0.8025, 0.1234, 0.6198], ["O", 0.0262, 0.5305, 0.6212], ["O", 0.2087, 0.3634, 0.8705], ["Ga", 0.2278, 0.5267, 0.8883], ["O", 0.6281, 0.8094, 0.9595], ["Ge", 0.1556, 0.3811, 0.6525], ["Ga", 0.1473, 0.08, 0.7936], ["Ga", 0.9636, 0.1147, 0.8287], ["Ge", 0.8218, 0.9853, 0.6321], ["O", 0.7409, 0.175, 0.8579], ["O", 0.9525, 0.9506, 0.8123], ["Ga", 0.2135, 0.6982, 0.6431], ["Ge", 0.0491, 0.5697, 0.7908], ["O", 0.3648, 0.7064, 0.6202], ["O", 0.8189, 0.4663, 0.6726], ["Ge", 0.3005, 0.5238, 0.792], ["O", 0.8611, 0.7772, 0.7689], ["O", 0.6423, 0.9448, 0.9043], ["O", 0.761, 0.2166, 0.7588], ["O", 0.3648, 0.4976, 0.8242], ["Ga", 0.8118, 0.4943, 0.8262], ["O", 0.5098, 0.3401, 0.9094], ["Ga", 0.6543, 0.9828, 0.9444], ["O", 0.8635, 0.482, 0.787], ["O", 0.8424, 0.4931, 0.9154], ["O", 0.6594, 0.2951, 0.8121]]}, "definitions": "The barrier for holes is the channel's valence edge less the insulator's, and that for electrons is the insulator's conduction edge less the channel's. By our own rule, the glass's valence edge passes over one filled level for every 20 anions, which in oxides usually puts it 0.2 to 0.7 eV under the highest, and with nitrogen can put it further. Its conduction edge passes over up to as many empty levels that are spread over fewer than ten atoms.", "run_times": ["r²SCAN and HSE06 on the channel's crystal (4 atoms): 11 s on 16 vCPUs (Intel Xeon).", "melt, quench and vibrations of the glass with PET-MAD, 6 runs (116 atoms): 2,116 to 2,447 s each on 4 vCPUs (AMD EPYC).", "r²SCAN relaxation of the glass in the DFT code, 6 runs (116 atoms): 174 to 456 s each on 16 vCPUs (AMD EPYC, Intel Xeon).", "levels of the glass in the DFT code, once with HSE06 and twice with dielectric-dependent PBE0, 6 runs (116 atoms): 401 to 1,393 s each on 16 vCPUs (AMD EPYC).", "melt and quench of the insulator on the channel with PET-MAD, 10 runs (304 atoms): 1,415 to 4,714 s each on 16 vCPUs (AMD EPYC).", "r²SCAN relaxation of the stack in the DFT code, 10 runs (394 atoms): 307 to 777 s each on 16 vCPUs (AMD EPYC, Intel Xeon)."]}